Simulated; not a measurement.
{"formula": "ZrMo2", "space_group": "Fd-3m", "property": "relaxed structure and ground state", "method": {"name": "revPBE+D3", "program": "dft", "in_general": "The crystal is relaxed with density functional theory in a plane-wave PAW code, using revPBE+D3, with spin. That is revPBE, a GGA functional, with the D3(BJ) correction for dispersion forces. DFT starts from a learned potential's guess (PET-MAD or PET-OMat) where that lies near the starting structure, and from the starting structure too where the guess goes far. A few collinear magnetic orders are tried wherever a moment survives, and the relaxation keeps the starting symmetry unless such an order lowers it. All this is at 0 K, for perfectly ordered crystals, without zero-point energy, spin–orbit coupling or a Hubbard U."}, "structure": {"origin_choice": 2, "cell": {"a": 7.498}, "sites": [["Zr", "8a", 0.125, 0.125, 0.125], ["Mo", "16d", 0.5, 0.5, 0.5]], "relaxed_in": "revPBE+D3", "starting_structure": "a measured one from the Crystallography Open Database", "before_relaxation": {"space_group": "Fd-3m", "origin_choice": 2, "cell": {"a": 7.587}, "sites": [["Zr", "8a", 0.125, 0.125, 0.125], ["Mo", "16d", 0.5, 0.5, 0.5]]}}, "values": {"volume_Å3_per_atom": 17.56, "density_g_per_cm3": 8.92, "formation_energy_eV_per_atom": -0.099, "band_gap_eV": 0.0, "magnetic_order": "none"}, "measured": ["Measured at an unlisted temperature: a = 7.587 Å (Rapp, Journal of the Less-Common Metals 21, 27, 1970; COD 1522745). The relaxed volume is 3.5% smaller."], "notes_on_the_results": {"notes": ["Relaxed ZrMo₂: space group Fd-3m, 6 atoms in the primitive cell, 17.56 Å³ per atom, 8.92 g/cm³", "Neighbours: Zr has 12 Mo at 3.11 Å and 4 Zr at 3.25 Å. Mo has 6 Mo at 2.65 Å and 6 Zr at 3.11 Å [icosahedron].", "Formation energy: −0.099 eV per atom, from hcp Zr (space group P6_3/mmc) and bcc Mo (space group Im-3m).", "Magnetism: no moments. No lower state came from starting with parallel spins.", "Band gap (revPBE+D3): none, so it is a metal. The density of states at the Fermi level, averaged over about 0.1 eV, is 0.53 per eV per atom."]}, "run_times": {"this_calculation": ["revPBE+D3 single point, 5 runs (6 atoms): from 2 s (5×5×5 k-mesh, spin-polarised) to 4 s (7×7×7 k-mesh, spin-polarised, light settings) on 4 vCPUs (AMD EPYC), summing to 14 s.", "revPBE+D3 relaxation (6 atoms, 7×7×7 k-mesh, 6 steps): 10 s on 4 vCPUs (Intel Xeon).", "revPBE+D3 single point with band energies (6 atoms, 432 k-points, bands at 83 k-points): 4 s on 4 vCPUs (AMD EPYC).", "s-dftd3, D3 dispersion energies at several volumes (6 atoms): 1 s on 4 vCPUs (AMD EPYC).", "Together these used 1.9 vCPU-minutes."]}}